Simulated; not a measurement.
{"formula": "Y4CuAg3", "space_group": "P4/mmm", "property": "electric field gradients and quadrupole couplings", "method": {"name": "r²SCAN", "program": "dft", "known_error": "In our tests on 74 crystals, 83 quadrupole couplings of various elements lay typically 10% from the measured ones, and within 25% four times in five, though small ones can be far off."}, "caution": "Some of these results are doubtful; see the notes after them.", "structure": {"cell": {"a": 3.58, "c": 14.402}, "sites": [["Y", "2g", 0, 0, 0.1163], ["Y", "2g", 0, 0, 0.3726], ["Cu", "1c", 0.5, 0.5, 0], ["Ag", "1d", 0.5, 0.5, 0.5], ["Ag", "2h", 0.5, 0.5, 0.2452]], "relaxed_in": "r²SCAN", "starting_structure": "a calculated one from the Alexandria database"}, "values": {"sites": null}, "ground_state": {"method": "r²SCAN", "program": "dft", "energy_above_hull_meV_per_atom": 8, "magnetic_order": "none"}, "notes_on_the_results": {"notes": ["The gradients are for atoms at rest. Vzz is the tensor's principal value of largest size, in 10²¹ V/m², and η its asymmetry. C_Q is the size of eQVzz/h, for ⁶³Cu, which has spin 3/2 and Q = −220 mb (Stone, IAEA, INDC(NDS)-0833, 2021). A site's number counts its element's sites in the structure's order. None is given as a value, since a gradient at Cu didn't settle.", "The gradient at Cu didn't settle, since its Vzz of about +0.50 changes by 0.14 on a coarser mesh of k-points.", "Vzz at other sites: Y1 +0.93, Y2 −0.66, Ag1 +0.25, Ag2 −0.71. Vzz at Ag1 is unsure, since it changes much with the k-points.", "At another element's site that isn't called unsure, a coarser mesh of k-points may change the gradient by up to a quarter, or by 0.04 × 10²¹ V/m² where it is small."]}, "run_times": {"this_property": ["r²SCAN single point with electric field gradients (8 atoms, 2,048 k-points): 16 s on 16 vCPUs (AMD EPYC).", "r²SCAN single point with electric field gradients (8 atoms, 972 k-points): 30 s on 4 vCPUs (AMD EPYC).", "Together these used 6.3 vCPU-minutes."]}}